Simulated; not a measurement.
{"formula": "Mn3Pd20P6", "space_group": "Fm-3m", "property": "Raman spectrum", "method": {"name": "harmonic modes at Γ, from force constants by displacements in r²SCAN", "program": "The DFT code, with our own scripts for the modes and their symmetries", "known_error": "In our tests on 8 metals, half of 23 measured Raman lines were met within 2.1%, but three were 13 to 15% off."}, "notes": ["Only a few kinds of bond are examined in naming a mode's motion, so it may also stretch others.", "The lines' areas aren't calculated.", "The magnetic order has less symmetry than the atoms, and the modes are averaged over its domains, so any splitting that it causes is left out.", "Scattering by magnons is left out.", "The k-points can move a metal's low modes far: in our tests a denser mesh raised one by half in one metal, and made a large imaginary one real in another.", "The remaining notes are on the crystal's structure and ground state.", "r²SCAN can give a metal moments that are too large, or that the real one lacks, and can choose the wrong order."], "caution": "Some of these results are doubtful; see the notes after them.", "values": {"lines_allowed_by_symmetry": 13, "strongest_line_cm-1": null, "strongest_line_percent_of_area": null, "strongest_line_efficiency_1e-9_per_cm_per_sr": null, "total_efficiency_1e-9_per_cm_per_sr": null, "lines": [{"frequency_cm-1": 71, "symmetry": "T2g", "kinetic_energy_and_motion": "Pd 61%, Mn 38%"}, {"frequency_cm-1": 102, "symmetry": "T2g", "kinetic_energy_and_motion": "Pd 96%"}, {"frequency_cm-1": 116, "symmetry": "Eg", "kinetic_energy_and_motion": "Pd 83%, P 17%"}, {"frequency_cm-1": 129, "symmetry": "T2g", "kinetic_energy_and_motion": "Mn 51%, Pd 49%"}, {"frequency_cm-1": 146, "symmetry": "A1g", "kinetic_energy_and_motion": "Pd 98%"}, {"frequency_cm-1": 160, "symmetry": "T2g", "kinetic_energy_and_motion": "Pd 93%"}, {"frequency_cm-1": 173, "symmetry": "Eg", "kinetic_energy_and_motion": "Pd 92%"}, {"frequency_cm-1": 182, "symmetry": "T2g", "kinetic_energy_and_motion": "Pd 98%"}, {"frequency_cm-1": 190, "symmetry": "Eg", "kinetic_energy_and_motion": "Pd 100%"}, {"frequency_cm-1": 197, "symmetry": "A1g", "kinetic_energy_and_motion": "Pd 96%"}, {"frequency_cm-1": 279, "symmetry": "Eg", "kinetic_energy_and_motion": "P 75%, Pd 25%; stretches Pd–P"}, {"frequency_cm-1": 331, "symmetry": "A1g", "kinetic_energy_and_motion": "P 93%; stretches Pd–P"}, {"frequency_cm-1": 390, "symmetry": "T2g", "kinetic_energy_and_motion": "P 97%; stretches Pd–P"}], "optical_modes_by_where_symmetry_allows_them": {"Raman": "3A1g + 4Eg + 6T2g", "infrared": "8T1u", "neither Raman nor infrared": "A2g + 2A2u + 2Eu + 4T1g + 4T2u"}}, "structure": {"cell": {"a": 11.998}, "sites": [["Mn", "4a", 0, 0, 0], ["Mn", "8c", 0.25, 0.25, 0.25], ["Pd", "32f", 0.3819, 0.3819, 0.3819], ["Pd", "48h", 0, 0.1713, 0.1713], ["P", "24e", 0.2649, 0, 0]], "relaxed_in": "r²SCAN", "starting_structure": "a calculated one from the Materials Project"}, "ground_state": {"method": "r²SCAN", "program": "dft", "energy_above_hull_meV_per_atom": 2, "magnetic_order": "ferrimagnetic", "kind_of_order_is_decided_in_this_method": false}, "notes_on_the_results": {"notes": ["In r²SCAN the crystal has no gap, so any laser would be in resonance.", "A separate calculation of its harmonic spectrum, by frozen waves, found no imaginary mode at its own wavevectors.", "The remaining notes are on the crystal's structure and ground state.", "The magnetic order is undecided, since the lowest states are too close to rank with confidence."]}, "run_times": {"this_property": ["r²SCAN finite-difference Γ-point phonons with their ground state (29 atoms, 6×6×6 k-mesh, spin-polarised): 81 min on 16 vCPUs (Intel Xeon)."]}}